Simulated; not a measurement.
{"formula": "Li2PaTaO6", "space_group": "P2_1/c", "property": "electric field gradients and quadrupole couplings", "method": {"name": "r²SCAN", "program": "dft", "known_error": "In our tests on 74 crystals, 83 quadrupole couplings of various elements lay typically 10% from the measured ones, and within 25% four times in five, though small ones can be far off."}, "notes": ["The gradients are for atoms at rest. Vzz is the tensor's principal value of largest size. A coupling is the size of eQVzz/h, for the isotope's tabulated quadrupole moment Q (Stone, IAEA, INDC(NDS)-0833, 2021). A site's number counts its element's sites in the structure's order. The gradients are calculated with harder PAW data than usual, which can change the gradients at elements other than Pa by about a tenth.", "Spin–orbit coupling is left out, which can move the gradients at and beside Pa and Ta. In our tests it moved some heavy elements' by next to nothing, and Bi's in Bi₂Se₃ by over half.", "The remaining notes are on the crystal's structure and ground state.", "Few compounds of Pa have been made, so a missing competing phase is likelier than usual.", "Where empty 5f levels set the gap, that in r²SCAN can be far narrower than a hybrid functional's, and we haven't tested it against measurement.", "With spin–orbit coupling a gap in r²SCAN is usually too narrow, so it needn't be nearer the real one than the gap without."], "values": {"sites": {"Li": {"Vzz_1e21_V_per_m2": 0.21, "asymmetry": 0.65, "isotope": "7Li", "quadrupole_coupling_size_MHz": 0.2, "highest_NQR_line_MHz": 0.107}, "Pa": {"Vzz_1e21_V_per_m2": -7.66, "asymmetry": 0.71, "Vzz_axis": "at 56° to its shortest bond (to O)"}, "Ta": {"Vzz_1e21_V_per_m2": -1.72, "asymmetry": 0.41, "isotope": "181Ta", "quadrupole_coupling_size_MHz": 132, "highest_NQR_line_MHz": 27.7}, "O1": {"Vzz_1e21_V_per_m2": 1.07, "asymmetry": 0.47, "isotope": "17O", "quadrupole_coupling_size_MHz": 0.66, "highest_NQR_line_MHz": 0.19}, "O2": {"Vzz_1e21_V_per_m2": 1.08, "asymmetry": 0.25, "isotope": "17O", "quadrupole_coupling_size_MHz": 0.67, "highest_NQR_line_MHz": 0.199}, "O3": {"Vzz_1e21_V_per_m2": 1.0, "asymmetry": 0.54, "isotope": "17O", "quadrupole_coupling_size_MHz": 0.62, "highest_NQR_line_MHz": 0.177}}}, "structure": {"cell": {"a": 5.323, "b": 5.684, "c": 9.492, "beta": 124.06}, "sites": [["Li", "4e", 0.2436, 0.0276, 0.7462], ["Pa", "2a", 0, 0, 0], ["Ta", "2d", 0.5, 0, 0.5], ["O", "4e", 0.1337, 0.536, 0.7632], ["O", "4e", 0.2549, 0.1756, 0.564], ["O", "4e", 0.401, 0.699, 0.5655]], "relaxed_in": "r²SCAN", "starting_structure": "a calculated one from the Alexandria database"}, "ground_state": {"method": "r²SCAN", "program": "dft", "energy_above_hull_meV_per_atom": 66, "magnetic_order": "none"}, "run_times": {"this_property": ["r²SCAN single point with electric field gradients (20 atoms, 168 k-points, 800 eV cutoff): 40 s on 16 vCPUs (Intel Xeon)."]}}